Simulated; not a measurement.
{"formula": "Mg4Pd2CuAu", "space_group": "R-3m", "property": "Bader charges", "method": {"name": "r²SCAN, with Bader's analysis of the density", "program": "our DFT code", "known_error": "In our tests on over 100 crystals, our DFT code's and VASP's mean charges of an element differed by 0.01 e in the median, and by about 0.3 e at most, in perchlorates, where our DFT code's match a calculation with all the electrons."}, "notes": ["A Bader charge is not an oxidation state: in a salt it's usually smaller, and in an alloy it also counts how the atoms share the space.", "Our own script averages the atoms' charges, and gives any maximum of the density on a bond between two like atoms of a non-metal or metalloid to those atoms.", "Electrons between the atoms, as in an electride, count as an atom's unless the density has a maximum there.", "The values leave out spin–orbit coupling."], "structure": {"cell": {"a": 4.49, "c": 22.047}, "sites": [["Mg", "6c", 0, 0, 0.1234], ["Mg", "6c", 0, 0, 0.3736], ["Pd", "6c", 0, 0, 0.2514], ["Cu", "3a", 0, 0, 0], ["Au", "3b", 0, 0, 0.5]], "relaxed_in": "r²SCAN", "starting_structure": "a calculated one from the Alexandria database"}, "values": {"mean_charges_e": {"Mg": 1.59, "Pd": -1.69, "Cu": -1.13, "Au": -1.84}, "mean_basin_volumes_Å3": {"Mg": 5.6, "Pd": 27.2, "Cu": 22.1, "Au": 29.3}}, "ground_state": {"method": "r²SCAN", "program": "our DFT code", "energy_above_hull_meV_per_atom": 36, "magnetic_order": "none"}, "run_times": {"this_property": ["Our DFT code, r²SCAN single point with Bader charges (8 atoms, 864 k-points): 21 s on 4 vCPUs (AMD EPYC)."]}}